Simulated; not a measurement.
{"formula": "Ga2CrS4", "space_group": "P-1", "property": "dielectric response", "method": {"name": "r²SCAN+U+rVV10 (U = 1 eV on Cr) finite displacements for the vibrations and the Born charges, by forces and Berry phases, and PBEsol+U (U = 2.8 eV on Cr) perturbation theory for the electronic permittivity, at 0 K, in its magnetic order", "program": "dft", "known_error": "In our tests on magnetic insulators, nearly all with a U, PBEsol's electronic permittivity on its own structures was typically 17% above the measured one (17 crystals, whose mean errors ran from 5 to 40%), and in CrN, where it stood in as it does here, both permittivities were about 35% above those of one measured film, but no tested crystal was made of layers or chains."}, "notes": ["The remaining notes are on the crystal's structure and ground state.", "The crystal's structure is within 0.1 Å of space group C2/m.", "r²SCAN+rVV10 can choose the wrong magnetic order, or give one to a crystal that really has none."], "caution": "Some of these results are doubtful; see the notes after them.", "structure": {"cell": {"a": 3.61, "b": 3.656, "c": 12.233, "alpha": 93.98, "beta": 90.06, "gamma": 119.01}, "sites": [["Ga", "2i", 0.3655, 0.73, 0.7122], ["Cr", "1a", 0, 0, 0], ["S", "2i", 0.3135, 0.6326, 0.3703], ["S", "2i", 0.3378, 0.6689, 0.8912]], "relaxed_in": "r²SCAN+rVV10", "starting_structure": "a calculated one from the Materials Project"}, "values": {"static_permittivity": null, "electronic_permittivity": null, "ionic_permittivity": null, "refractive_index": null, "principal_refractive_indices": null, "birefringence": null, "reflectance_below_the_gap": null, "electronic_polarisability_Å3_per_formula_unit": null, "static_permittivity_tensor": null, "electronic_permittivity_tensor": null, "born_charges_e": null, "infrared_active_frequencies_cm-1": null, "permittivity_that_each_adds": null, "other_optical_frequencies_cm-1": null, "highest_polar_longitudinal_frequency_cm-1": null}, "ground_state": {"method": "r²SCAN+rVV10", "program": "dft", "energy_above_hull_meV_per_atom": 62, "magnetic_order": "antiferromagnetic", "kind_of_order_is_decided_in_this_method": false}, "notes_on_the_results": {"notes": ["In r²SCAN+rVV10 the gap is under 0.3 eV, so the crystal was relaxed again in r²SCAN+U+rVV10, with a U of 1 eV on Cr. These results are for that crystal, and the structure that is given is the one from which it began. The new cell is 0.8% larger, and its gap on the k-mesh is 0.34 eV.", "The numbers that follow are only as calculated, and are too unsure to count as results. In PBEsol+U the least direct gap is only 0.29 eV, under our limit of 0.3 eV, below which the response to a field may not be converged.", "Perturbation theory here doesn't take r²SCAN with spin, so the electronic permittivity is PBEsol+U's, on the same structure. HSE06 gave no electronic permittivity. The response to a field didn't converge with the k-points of our usual mesh, and no finer one was run. So PBEsol stood in for HSE06, with a U of 2.8 eV on Cr. In our tests PBEsol+U's value was 8 to 34% above HSE06's in seven magnets, and 81% in one with a narrow gap, so it doesn't compare well with another crystal's in HSE06.", "Electronic permittivity ε∞, with the ions held: principal values of 6.98, 7.83 and 11.91, with a mean of 8.91. Well below the gap and above the vibrations, the mean gives a refractive index of 2.984, and the birefringence is 0.810. Light that passes straight through the layers has indices of 2.794 and 3.265, which differ by 0.471.", "Born charges in e, as means over directions: Ga +2.44 (principal values +1.92, +2.65 and +2.74), Cr +1.56 (principal values +1.01, +1.37 and +2.30), S1 −2.02 (principal values −2.66, −2.30 and −1.09), S2 −1.20 (principal values −1.50, −1.47 and −0.63).", "Static permittivity, with the ions free and the cell held: principal values of 9.10, 11.3 and 15.4, with a mean of 11.9. For a field straight across the layers the static permittivity is 9.63. Of the 3.03 that the ions add to the mean permittivity, 0.98 comes from the vibration at 277 cm⁻¹ (kinetic energy 69% S and 30% Ga), 0.93 from that at 285 cm⁻¹ (68% S and 29% Ga) and 0.33 from that at 45 cm⁻¹ (38% S, 36% Cr and 26% Ga). The polar vibrations' mean frequency, weighted by what each adds and taken over inverse squares, is 116 cm⁻¹.", "Optical vibrations at Γ, without the longitudinal shift, run from 41 to 432 cm⁻¹, and number 18. The lowest optical vibration's kinetic energy is 70% Ga and 30% S, and the highest one's 74% S and 26% Ga. With the field that a long polar wave brings, the polar vibrations reach 429 cm⁻¹ at most, so the highest frequency is still the 432 of one that isn't polar.", "A comparison in PBEsol, with a U of 2.8 eV on Cr, without dispersion forces, on the crystal relaxed again, gave no result. In PBEsol+U the least direct gap is only 0.28 eV, under our limit of 0.3 eV, below which the response to a field may not be converged. That relaxation, and any run in PBEsol with phonons or Berry phases, count in this record's times, but not in its values.", "The remaining notes are on the crystal's structure and ground state.", "The crystal's relaxation began in space group P-3m1 with 7 atoms in the primitive cell, and didn't keep that symmetry.", "Learned potentials relaxed some other structures of this formula and put them higher, and DFT didn't calculate them, so one may still be lower.", "The magnetic order is undecided, since the states that were compared may fill their orbitals differently.", "Calculated moments can open a gap as narrow as this crystal's in one that is really a metal, as r²SCAN's do in TaSe₂, though a real gap may also be wider."]}, "run_times": {"this_property": ["r²SCAN+U+rVV10 single point, 3 runs (14 atoms, spin-polarised): from 7 s (36 k-points) to 27 s (192 k-points) on 16 vCPUs (AMD EPYC), summing to 45 s.", "r²SCAN+U+rVV10 single point, 2 runs (14 atoms, 24 k-points, spin-polarised, light settings): 11 to 13 s each on 4 vCPUs (AMD EPYC).", "r²SCAN+U+rVV10 search for the lowest filling of the orbitals, 2 runs (14 atoms, 8 k-points, spin-polarised, light settings): 14 to 17 s each on 4 vCPUs (AMD EPYC).", "r²SCAN+U+rVV10 relaxation, 2 runs (14 atoms, spin-polarised): 25 s (150 k-points, 2 steps) and 35 s (64 k-points, 9 steps) on 16 vCPUs (AMD EPYC).", "r²SCAN+U+rVV10 single point with band energies, 2 runs (14 atoms, 150 k-points, spin-polarised): 26 s (bands at 30 k-points) and 53 s (bands at 257 k-points) on 16 vCPUs (AMD EPYC).", "r²SCAN+U+rVV10 finite-difference Γ-point phonons with their ground state (14 atoms, 150 k-points, spin-polarised): 40 min on 16 vCPUs (AMD EPYC).", "r²SCAN+U+rVV10 single point with Berry-phase polarisation, 22 runs (14 atoms, 180 k-points, spin-polarised): 2.5 to 4.0 min each on 16 vCPUs (AMD EPYC), summing to 72 min.", "HSE06 single point (14 atoms, 30 k-points, spin-polarised): 7.4 min on 16 vCPUs (AMD EPYC).", "HSE06 DFPT permittivity and Born charges with their ground state (14 atoms, 30 k-points, spin-polarised): 32 min on 32 vCPUs (AMD EPYC).", "PBEsol+U single point, 6 runs (14 atoms, spin-polarised): from 9 s (24 k-points, light settings) to 14 s (36 k-points) on 4 vCPUs (AMD EPYC), summing to 65 s.", "PBEsol+U single point, 2 runs (14 atoms, spin-polarised): 18 s (150 k-points) and 39 s (192 k-points) on 16 vCPUs (AMD EPYC).", "PBEsol+U search for the lowest filling of the orbitals, 3 runs (14 atoms, 8 k-points, spin-polarised, light settings): 7 to 16 s each on 4 vCPUs (AMD EPYC), summing to 30 s.", "PBEsol+U single point with band energies, 8 runs (14 atoms, 150 k-points, spin-polarised): from 16 s (bands at 15 k-points) to 41 s (bands at 30 k-points) on 16 vCPUs, summing to 3.4 min.", "PBEsol+U DFPT permittivity and Born charges with their ground state (14 atoms, 150 k-points, 1,080-point k-mesh for the field's response in a reduced basis, spin-polarised): 6.3 min on 32 vCPUs (AMD EPYC).", "PBEsol+U relaxation, 2 runs (14 atoms, spin-polarised): 16 s (150 k-points, 2 steps) and 20 s (64 k-points, 8 steps) on 16 vCPUs (AMD EPYC).", "Together these used 55 vCPU-hours."]}}